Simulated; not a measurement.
{"formula": "Ca5Ga3", "space_group": "I4/mcm", "property": "magnetic ground state among collinear orders", "method": {"name": "r²SCAN", "program": "dft", "known_error": "On metals with no moment on V to Ni or in an f shell in our tests, it told rightly whether a magnet has a net moment or is an antiferromagnet in 4 of 7, gave moments to 7 of 18 that have no magnetic order, and made weak magnets' moments several times too large. Its competing phases and elements may have used one too. Put on one zero, their energies agreed within 0.13 meV per atom in nine of ten, but about one magnetic run in fifty ended in another state."}, "notes": ["The moments are spins alone, and a site's is that within a sphere whose radius is about 0.4 of its atom's shortest bond.", "A label such as Ga1 counts that element's sites, in the structure's order.", "The polarisation is averaged over about 0.1 eV."], "caution": "Some of these results are doubtful; see the notes after them.", "structure": {"cell": {"a": 7.914, "c": 14.886}, "sites": [["Ca", "4c", 0, 0, 0], ["Ca", "16l", 0.1789, 0.6789, 0.1436], ["Ga", "4a", 0, 0, 0.25], ["Ga", "8h", 0.391, 0.891, 0]], "relaxed_in": "r²SCAN", "starting_structure": "a calculated one from the Materials Project"}, "values": {"magnetic_order": "ferromagnetic", "kind_of_order_is_decided_in_this_method": false, "net_moment_μB_per_formula_unit": 0.18, "magnetisation_T": 0.009, "site_moments_μB": {"Ga1": -0.08}, "spin_polarisation_at_fermi_level_percent": 12, "list_of_orders": [{"order": "parallel spins", "energy_meV_per_magnetic_atom": 0}, {"order": "no moments", "energy_meV_per_magnetic_atom": 4.9}]}, "ground_state": {"method": "r²SCAN", "program": "dft", "energy_above_hull_meV_per_atom": 6}, "notes_on_the_results": {"notes": ["By their coarse meshes of k-points, the list's energies can be several meV off.", "The magnetic order is undecided, since the lowest states are too close to rank with confidence. The values are for one of them. DFT often gives a metal weak moments that the real one lacks, so this one's may not be real.", "This is the lowest state found from seven collinear starts. The list's distances and energies, per magnetic atom, are from rougher runs with fewer k-points, on the structure relaxed from parallel spins. With the full k-points, and relaxed only where that promised a gain, the best other state lies 3.5 meV per magnetic atom higher. The atoms that count as magnetic here are 1/3 of the Ga."]}}